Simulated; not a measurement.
{"formula": "Rb3La2SmS6", "space_group": "C2/m", "property": "Bader charges", "method": {"name": "r²SCAN+rVV10, with Bader's analysis of the density", "program": "our DFT code", "known_error": "In our tests on ten compounds of lanthanides with 4f in the core, our DFT code's charge on the lanthanide was 0.03 to 0.08 e higher than VASP's, and no other element's differed by more."}, "notes": ["A Bader charge is not an oxidation state: in a salt it's usually smaller, and in an alloy it also counts how the atoms share the space.", "Our own script averages the atoms' charges, and gives any maximum of the density on a bond between two like atoms of a non-metal or metalloid to those atoms.", "The remaining notes are on the crystal's structure and ground state.", "Sm is calculated as trivalent, with its 4f electrons held in the core, so their moment and levels are left out. Its PAW file is pslibrary's, regenerated with an added f projector that was set by agreement with VASP.", "Sm's empty 4f level may really lie below the conduction band, and narrow the gap.", "The gap in r²SCAN+rVV10 is usually too narrow, unless a real 4f level lies inside it."], "structure": {"cell": {"a": 7.345, "b": 12.722, "c": 7.993, "beta": 107.84}, "sites": [["Rb", "2a", 0, 0, 0], ["Rb", "4g", 0, 0.3327, 0], ["La", "4h", 0, 0.1666, 0.5], ["Sm", "2d", 0, 0.5, 0.5], ["S", "4i", 0.2408, 0, 0.6999], ["S", "8j", 0.2295, 0.337, 0.6997]], "relaxed_in": "r²SCAN+rVV10", "starting_structure": "a calculated one from the Alexandria database"}, "values": {"mean_charges_e": {"Rb": 0.8, "La": 1.92, "Sm": 1.96, "S": -1.37}, "mean_basin_volumes_Å3": {"Rb": 28.2, "La": 21.5, "Sm": 18.2, "S": 34.9}}, "ground_state": {"method": "r²SCAN+rVV10", "program": "our DFT code", "energy_above_hull_meV_per_atom": 2, "magnetic_order_without_4f_moments": "none"}, "run_times": {"this_property": ["Our DFT code, r²SCAN+rVV10 single point with Bader charges (12 atoms, 108 k-points): 11 s on 16 vCPUs (Intel Xeon)."]}}